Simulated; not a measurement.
{"formula": "Sc6FeGa2", "space_group": "P-62m", "property": "electric field gradients and quadrupole couplings", "method": {"name": "r²SCAN", "program": "dft", "known_error": "In our tests on 74 crystals, none a known magnet or with a U, 83 quadrupole couplings lay typically 10% from the measured ones, but small ones can be far off, and in four salts with nearly degenerate d orbitals Fe's Mössbauer splittings were mostly 1.6 to 3 times too large."}, "notes": ["The gradients are for atoms at rest. Vzz is the tensor's principal value of largest size. A coupling is the size of eQVzz/h, for the isotope's tabulated quadrupole moment Q (Stone, IAEA, INDC(NDS)-0833, 2021). A site's number counts its element's sites in the structure's order.", "The gradients are those of the magnetic state, whose order, uneven filling of the orbitals or slight distortion can give a site a gradient or an asymmetry that the structure's symmetry forbids. Where it makes a site's atoms differ, the largest is given. An NQR line leaves out the hyperfine field of that order, which would split it.", "The remaining notes are on the crystal's structure and ground state.", "r²SCAN puts the magnetic metals Cr, Fe and Co too low in energy beside many of their compounds, so one that has been made can seem unstable, most of all where that element is among its competing phases.", "r²SCAN can give a metal moments that are too large, or that the real one lacks, and can choose the wrong order."], "caution": "Some of these results are doubtful; see the notes after them.", "values": {"sites": {"Sc1": {"Vzz_1e21_V_per_m2": -0.93, "asymmetry": 0.31, "isotope": "45Sc", "quadrupole_coupling_size_MHz": 4.96, "highest_NQR_line_MHz": 1.05}, "Sc2": {"Vzz_1e21_V_per_m2": 0.95, "asymmetry": 0.86, "isotope": "45Sc", "quadrupole_coupling_size_MHz": 5.07, "highest_NQR_line_MHz": 1.0}, "Fe": {"Vzz_1e21_V_per_m2": 1.8, "asymmetry": 0.0}, "Ga": {"Vzz_1e21_V_per_m2": 9.77, "asymmetry": 0.0, "Vzz_axis": "along c", "isotope": "69Ga", "quadrupole_coupling_size_MHz": 40.4, "highest_NQR_line_MHz": 20.2}}}, "structure": {"cell": {"a": 7.707, "c": 3.607}, "sites": [["Sc", "3f", 0.4027, 0, 0], ["Sc", "3g", 0.7542, 0, 0.5], ["Fe", "1a", 0, 0, 0], ["Ga", "2d", "1/3", "2/3", 0.5]], "relaxed_in": "r²SCAN", "starting_structure": "a calculated one from the Alexandria database"}, "ground_state": {"method": "r²SCAN", "program": "dft", "energy_above_hull_meV_per_atom": 40, "magnetic_order": "ferrimagnetic"}, "notes_on_the_results": {"notes": ["By Löwdin's projections, Ga's p orbital along the axis of Vzz holds 0.81 electrons, and the two across it 1.08 each on average. These counts move charge from anions to cations, so they compare only between sites with like neighbours, and to about 0.03 electron. In our tests such counts followed large changes of a gradient, but not always those of about 10%.", "At Sc1, Sc2 and Fe, a coarser mesh of k-points may change the gradient by up to a quarter, or by 0.04 × 10²¹ V/m² where it is small.", "Where the asymmetry is near 1, Vzz's sign and axis say little."]}, "run_times": {"this_property": ["r²SCAN single point with electric field gradients, 2 runs (9 atoms, spin-polarised): 66 s (1,458 k-points) and 1.8 min (2,783 k-points) on 16 vCPUs (AMD EPYC).", "r²SCAN single point (9 atoms, 686 k-points, spin-polarised): 2.8 min on 4 vCPUs (AMD EPYC).", "Together these used 57 vCPU-minutes."]}}